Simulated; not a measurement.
{"formula": "Ag2ZnAl", "space_group": "Cm", "property": "relaxed structure and formation energy", "method": {"name": "r²SCAN", "program": "dft", "known_error": "On alloys and other crystals with few anions or none in our tests, it missed measured formation enthalpies by 0.05 eV per atom and volumes by 1.5% on average. Its competing phases and elements may have used any of our builds. Put on one zero, their energies agreed within 0.13 meV per atom in nine of ten, but about one magnetic run in fifty ended in another state."}, "notes": ["A learned potential took the relaxation's first steps, and DFT finished it. No distortion of lower symmetry was looked for, except any that an order of spins or orbitals brings, so the crystal may be unstable against one.", "The hull is built from a list of measured and predicted phases of these elements, in the same method. Most of those were relaxed by a learned potential and then loosely by DFT, which in a few left the potential's cell as it was.", "In our tests the cohesive energies of 22 transition metals missed by 0.4 eV per atom on average, and a compound carries its elements' errors in proportion.", "The states at the Fermi level are averaged over about 0.1 eV.", "A label such as Ag1 counts that element's sites, in the structure's order.", "The formation energy is relative to fcc Ag, hcp Zn and fcc Al."], "caution": "Some of these results are doubtful; see the notes after them.", "structure": {"cell": {"a": 10.135, "b": 2.916, "c": 4.801, "beta": 116.23}, "sites": [["Ag", "2a", 0, 0, 0], ["Ag", "2a", 0.2438, 0, 0.5916], ["Zn", "2a", 0.4941, 0, 0.4958], ["Al", "2a", 0.7487, 0, 0.0953]], "relaxed_in": "r²SCAN", "before_relaxation": {"source": "a calculated one from the Alexandria database", "space_group": "Cm", "cell": {"a": 9.58, "b": 2.937, "c": 4.783, "beta": 102.13}, "sites": [["Ag", "2a", 0, 0, 0], ["Ag", "2a", 0.2378, 0, 0.7077], ["Zn", "2a", 0.4858, 0, 0.4871], ["Al", "2a", 0.7486, 0, 0.2171]]}}, "values": {"formation_energy_eV_per_atom": -0.039, "energy_above_hull_meV_per_atom": 11, "cohesive_energy_eV_per_atom": 2.74, "band_gap_eV": 0.0, "states_at_fermi_level_per_eV_per_atom": 0.22, "unenhanced_sommerfeld_coefficient_mJ_per_K2_per_mol_of_atoms": 0.52, "density_g_per_cm3": 8.04, "volume_Å3_per_atom": 15.91, "magnetic_order": "none", "dimensions_of_bonding": 3, "is_polar": true, "nearest_neighbours_Å": {"Ag–Al": 2.77, "Ag–Zn": 2.77}, "neighbours": {"Ag1": "3 Al (2 at 2.77 and 1 at 2.78 Å), 4 Zn (2 at 2.80 and 2 at 2.81 Å) and 5 Ag (1 at 2.82, 2 at 2.87 and 2 at 2.92 Å) [anticuboctahedron]", "Ag2": "3 Zn (1 at 2.77 and 2 at 2.78 Å), 4 Al at 2.81 Å and 5 Ag (1 at 2.82, 2 at 2.87 and 2 at 2.92 Å) [anticuboctahedron]", "Zn": "7 Ag at 2.77 to 2.81 Å, 3 Al (2 at 2.79 and 1 at 2.89 Å) and 2 Zn at 2.92 Å [anticuboctahedron]", "Al": "7 Ag (2 at 2.77, 1 at 2.78 and 4 at 2.81 Å), 3 Zn (2 at 2.79 and 1 at 2.89 Å) and 2 Al at 2.92 Å [anticuboctahedron]"}, "lowest_mixture_of_other_formulas": [{"formula": "AgAl", "space_group": "Pmmn", "share_of_atoms": 0.375, "formation_energy_eV_per_atom": -0.043, "structure_is_from": "Alexandria"}, {"formula": "AgZn2", "space_group": "Fd-3m", "share_of_atoms": 0.375, "formation_energy_eV_per_atom": -0.048, "structure_is_by_analogy": true}, {"formula": "Ag3Al", "space_group": "R3", "share_of_atoms": 0.25, "formation_energy_eV_per_atom": -0.064, "structure_is_from": "the Materials Project"}], "energy_above_that_mixture_meV_per_atom": 11}, "notes_on_the_results": {"notes": ["The crystal's relaxation moved far from the starting structure.", "Another structure of this formula, one from Alexandria in space group Pmm2, lies 16 meV per atom above the crystal.", "No lower state came from starting with parallel spins."]}, "run_times": {"relaxation_and_ground_state": ["The learned potential PET-MAD, first guess at the structure, which DFT may not use (4 atoms): 11 s on 4 vCPUs (Intel Xeon).", "r²SCAN single point, 4 runs (4 atoms): from 8 s (480 k-points, light settings) to 17 s (480 k-points, spin-polarised, light settings) on 4 vCPUs, summing to 45 s.", "r²SCAN relaxation (4 atoms, 600 k-points, 14 steps): 59 s on 4 vCPUs (Intel Xeon).", "r²SCAN relaxation, 2 runs (4 atoms, 6 steps): 21 s (648 k-points) and 45 s (3,456 k-points) on 16 vCPUs (Intel Xeon).", "r²SCAN single point with band energies (4 atoms, 784 k-points, bands at 914 k-points): 20 s on 16 vCPUs (Intel Xeon).", "Together these used 31 vCPU-minutes."]}}